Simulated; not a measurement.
{"formula": "Y4FeGa12", "space_group": "Im-3m", "property": "orbital make-up of the electronic states", "method": {"name": "r²SCAN, with Löwdin's projections of the states", "program": "our DFT code", "known_error": "In our tests on 61 crystals, our DFT code and VASP agreed within 0.05 eV on a centre and 1 point on a share nine times in ten, but another choice of orbitals often changes a share by 10 to 60% of itself, and typically moves a centre by 0.1 eV, or by 0.3 for an early metal's d and 0.7 for a metal's p."}, "notes": ["Our DFT code projects the states on free atoms' orbitals, made orthogonal by Löwdin's method, and our own script averages over energy, so counts and shares are approximate.", "A shell's centre is the mean energy of the middle 80% of its filled states, over all its element's atoms, and its marks are the means around their 10% and 90% points. Its count includes its share of the bonds, so a formally empty shell has one too.", "Energies are from the Fermi level, and states are counted down to −12 eV, or −17 for Y 4d, Ga 4s and Ga 4p. A shell may have gaps between its marks, so its centre is a mean and needn't be a level. Weight in a distant band can pull a mark far out, and the centre too.", "Densities of states are of both spins, and are converged to about 5%, except beside narrow peaks and in dips. Those at the Fermi level are averaged over about 0.1 eV, so beside a steep edge they take in its tail.", "The rest of the states lies in shells that aren't named, such as most elements' outer s, or in no orbital, as between the atoms. Most metals' empty p shells aren't projected on, so their neighbours' counts and shares take in part of that weight.", "The d shell of Y is wide enough to take in part of the neighbours' states, so its weight in the filled states and at the Fermi level can be too high.", "The remaining notes are on the crystal's structure and ground state.", "r²SCAN puts the magnetic metals Cr, Fe and Co too low in energy beside many of their compounds, so one that has been made can seem unstable, most of all where that element is among its competing phases.", "r²SCAN can give a metal moments that are too large, or that the real one lacks, and can choose the wrong order."], "values": {"filled_shells": {"Y 4d": {"electrons_per_atom": 2.4, "centre_eV": -2.74, "lower_mark_eV": -6.9, "upper_mark_eV": -0.7}, "Fe 3d": {"electrons_per_atom": 6.8, "centre_eV": -2.7, "lower_mark_eV": -4.0, "upper_mark_eV": -0.9}, "Ga 4s": {"electrons_per_atom": 1.1, "centre_eV": -6.37, "lower_mark_eV": -9.7, "upper_mark_eV": -2.4}, "Ga 4p": {"electrons_per_atom": 2.0, "centre_eV": -3.37, "lower_mark_eV": -8.1, "upper_mark_eV": -0.9}}, "states_at_the_fermi_level_per_eV_per_atom": 0.26, "mean_states_per_eV_per_atom_in_ranges_from_the_fermi_level": {"−1.5 to 0 eV": 0.45, "−0.3 to 0 eV": 0.29, "0 to 0.3 eV": 0.36, "0 to 1.5 eV": 0.37}, "shares_at_the_fermi_level_percent": {"Ga 4p": 41, "Y 4d": 23, "Fe 3d": 18, "Ga 4s": 14, "the rest": 4}, "states_at_the_fermi_level_per_eV_per_atom_of_its_element": {"Y 4d": 0.25, "Fe 3d": 0.81, "Ga 4s": 0.053, "Ga 4p": 0.15}}, "structure": {"cell": {"a": 8.553}, "sites": [["Y", "8c", 0.25, 0.25, 0.25], ["Fe", "2a", 0, 0, 0], ["Ga", "12d", 0.25, 0, 0.5], ["Ga", "12e", 0.2898, 0, 0]], "relaxed_in": "r²SCAN", "starting_structure": "a measured one from the Crystallography Open Database"}, "ground_state": {"method": "r²SCAN", "program": "our DFT code", "energy_above_hull_meV_per_atom": 21, "magnetic_order": "ferromagnetic"}, "notes_on_the_results": {"notes": ["Within 1.5 eV of the Fermi level the density of states, per eV and atom and averaged over about 0.1 eV, is highest (0.82) at −1.35 eV. Within 1.5 eV of the Fermi level it is lowest (0.26) at −0.40 eV."]}, "run_times": {"this_property": ["Our DFT code, r²SCAN single point with density of states (17 atoms, 6×6×6 k-mesh, 11×11×11 k-mesh for the density of states, spin-polarised): 38 s on 16 vCPUs (AMD EPYC)."]}}